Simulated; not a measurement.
{"formula": "Sc4O4Se3", "space_group": "Amm2", "property": "orbital make-up of the electronic states", "method": {"name": "r²SCAN, with Löwdin's projections of the states", "program": "our DFT code", "known_error": "In our tests on 61 crystals, our DFT code and VASP agreed within 0.05 eV on a centre and 1 point on a share nine times in ten, but another choice of orbitals often changes a share by 10 to 60% of itself, and typically moves a centre by 0.1 eV, or by 0.3 for an early metal's d and 0.7 for a metal's p."}, "notes": ["Our DFT code projects the states on free atoms' orbitals, made orthogonal by Löwdin's method, and our own script averages over energy, so counts and shares are approximate.", "A shell's centre is the mean energy of the middle 80% of its filled states, over all its element's atoms, and its marks are the means around their 10% and 90% points. Its count includes its share of the bonds, so a formally empty shell has one too.", "What a shell has below the lowest energy that is counted, as in the 2s bands of N, O and F, is left out, so its count can be short.", "Energies are from the valence-band top, and states are counted down to −12 eV. A shell may have gaps between its marks, so its centre is a mean and needn't be a level. Weight in a distant band can pull a mark far out, and the centre too.", "The shares of the highest filled and the lowest empty state are means over any states that are degenerate with them. Those within 0.3 eV can differ, since a flatter band nearby can outweigh that state.", "The rest of the states lies in shells that aren't named, such as most elements' outer s, or in no orbital, as between the atoms. Most metals' empty p shells aren't projected on, so their neighbours' counts and shares take in part of that weight.", "The d shell of Sc is wide enough to take in part of the neighbours' states, so its weight in the filled states can be too high.", "These states are calculated without spin–orbit coupling, which would split Se 4p."], "structure": {"cell": {"a": 8.048, "b": 3.58, "c": 11.667}, "sites": [["Sc", "2a", 0, 0, 0.0093], ["Sc", "2b", 0.5, 0, 0], ["Sc", "4c", 0.2411, 0, 0.3462], ["O", "2a", 0, 0, 0.4236], ["O", "2b", 0.5, 0, 0.4063], ["O", "4c", 0.246, 0, 0.9388], ["Se", "2a", 0, 0, 0.6968], ["Se", "4c", 0.3492, 0, 0.6712]], "relaxed_in": "r²SCAN", "starting_structure": "a calculated one, made by putting other elements into a structure from the Materials Project or the Crystallography Open Database and relaxing it with the learned potential PET-OMat"}, "values": {"filled_shells": {"Sc 3d": {"electrons_per_atom": 1.3, "centre_eV": -4.7, "lower_mark_eV": -6.2, "upper_mark_eV": -2.1}, "O 2p": {"electrons_per_atom": 4.9, "centre_eV": -4.94, "lower_mark_eV": -6.2, "upper_mark_eV": -3.4}, "Se 4p": {"electrons_per_atom": 4.5, "centre_eV": -3.32, "lower_mark_eV": -6.0, "upper_mark_eV": -1.3}}, "shares_within_0.3_eV_of_the_valence_band_top_percent": {"Se 4p": 82, "Sc 3d": 13, "O 2p": 2, "the rest": 3}, "shares_within_0.3_eV_of_the_conduction_band_bottom_percent": {"Se 4p": 58, "Sc 3d": 30, "O 2p": 1, "the rest": 11}, "shares_of_the_highest_filled_state_percent": {"Se 4p": 85, "Sc 3d": 11, "O 2p": 3, "the rest": 1}, "shares_of_the_lowest_empty_state_percent": {"Se 4p": 60, "Sc 3d": 29, "the rest": 10}}, "ground_state": {"method": "r²SCAN", "program": "our DFT code", "energy_above_hull_meV_per_atom": 49, "magnetic_order": "none"}, "notes_on_the_results": {"notes": ["The remaining notes are on the crystal's structure and ground state.", "At its size, the gap in r²SCAN is typically 20 to 40% too narrow, by our tests, and can be under half the real one."]}, "run_times": {"this_property": ["Our DFT code, r²SCAN single point with density of states (11 atoms, 324 k-points, 1,792-point k-mesh for the density of states): 37 s on 16 vCPUs (AMD EPYC)."]}}